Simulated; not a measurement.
{"formula": "Rh2Al5", "space_group": "P6_3/mmc", "property": "dilute substitutional solute", "of": {"solute": "Sn"}, "method": {"name": "r²SCAN supercell, relaxed in a fixed cell and corrected for its strain", "program": "dft", "known_error": "In pure non-magnetic metals, plain r²SCAN missed 22 measured heats of solution by 0.13 eV on average and up to 0.5, 32 changes of volume by 0.6 Å³ and up to 3.8, with transition metals' the worst, and 18 bindings with a vacancy by 0.07 eV and up to 0.2, and all three heats at saturation were 0.3 to 0.7 eV too high; no compound was checked."}, "notes": ["One atom of Sn took the place of one of Al or Rh in a supercell of 84 atoms that repeats every 11.1 Å, and the atoms were relaxed in the fixed cell. Each of five unlike sites was calculated.", "An element's sites are numbered in the order in which the structure lists them."], "structure": {"cell": {"a": 7.898, "c": 7.838}, "sites": [["Rh", "2c", "1/3", "2/3", 0.25], ["Rh", "6h", 0.8703, 0.7406, 0.25], ["Al", "2a", 0, 0, 0], ["Al", "6h", 0.5282, 0.0564, 0.25], ["Al", "12k", 0.192, 0.384, 0.0596]], "relaxed_in": "r²SCAN", "starting_structure": "a calculated one from the Materials Project"}, "values": {"replaces": "Al", "site": ["Al", "6h", 0.5282, 0.0564, 0.25], "heat_of_solution_from_its_element_eV": 0.9, "chemical_potential_of_the_replaced_atom_for_that_heat_from_its_element_eV": -0.3, "heat_of_solution_at_saturation_eV": 0.9, "change_of_volume_Å3_per_solute_atom": 6.2}, "ground_state": {"method": "r²SCAN", "program": "dft", "energy_above_hull_meV_per_atom": 0, "magnetic_order": "none"}, "notes_on_the_results": {"notes": ["Its heat of solution on Al2 is 0.90 eV, counted from grey Sn (space group Fd-3m). That is for the growth of the host that favours the solute most, with a chemical potential, counted from the element at 0 K, of −0.30 eV for Al, in equilibrium with solid RhAl from the Materials Project. The heat would be 1.08 eV on Al3, 1.91 eV on Al1, 2.98 eV on Rh2 and 3.53 eV on Rh1, in the growth that favours each. So those differences needn't be site preferences. The Sn prefers the site of Al2 to that of Rh2 by 2.78 eV where the host is grown poorest in Al, and the site of Al2 to that of Rh2 by 1.80 eV where it is poorest in Rh. None of the compounds of Sn that were calculated would form first in that growth, so the heat at saturation is the same. The higher the heat at saturation, the less dissolves. r²SCAN puts grey tin about 0.1 eV too low beside the metal, which raises a heat that is counted from it.", "With the Sn on Al2, relaxing moves the nearest atoms: 3 Rh by between 0.01 Å inwards and 0.10 Å outwards; 4 Al by 0.07 Å outwards. The Sn ends 0.07 Å off the site, and as nearest neighbours has 3 Rh at 2.55 to 2.73 Å and 4 Al at 2.93 Å. By the cell's stress and the host's bulk modulus, each atom of Sn would swell the crystal by 6.2 Å³, or 41% of a mean atom's volume. This state has no moments, and no run started with one on the solute.", "On Al3 the Sn would change the volume by +6.8 Å³, and has 4 Rh at 2.52 to 2.86 Å and 5 Al at 2.78 to 2.94 Å. On Al1 it would change the volume by +9.0 Å³, and has 6 Rh at 2.70 Å and 6 Al at 2.78 Å. On Rh2 it would change the volume by +15.3 Å³, and has 10 Al at 2.69 to 2.96 Å and 2 Rh at 2.98 Å. On Rh1 it would change the volume by +16.5 Å³, and has 9 Al at 2.60 to 2.89 Å.", "No site between the atoms was calculated. Each cell was relaxed again after the Sn had been pushed 0.3 Å off its place, so that no symmetry could hold it. That gained no more than 0.02 eV. A lower form may still have been missed. Zero-point motion and the entropy of vibrations are left out."]}, "run_times": {"this_property": ["Choice of a supercell: 2 s on 16 vCPUs (AMD EPYC).", "r²SCAN single point, 13 runs: from 43 s (84 atoms, 3×3×3 k-mesh, spin-polarised) to 6.7 min (84 atoms, 175 k-points) on 16 vCPUs, summing to 31 min.", "r²SCAN relaxation in a fixed cell, 15 runs (84 atoms, 3×3×3 k-mesh): from 25 s (4 steps) to 1.9 min (6 steps) on 16 vCPUs, summing to 18 min.", "Together these used 13 vCPU-hours.", "Its runs, timed or not, include those on the perfect crystal, but not any shared ones behind its elements' energies and its competing phases."]}}